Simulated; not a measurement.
{"material": "amorphous Si₇₁Sr₁₅Al₁₄ oxynitride with 50% N", "family": "silicate glasses and oxynitrides", "design": {"base": "Si", "second": "Al", "second_percent": 14, "third": "Sr", "third_percent": 15, "fourth": null, "fourth_percent": 0, "nitrogen": 50}, "nominal_atomic_percent": {"Al": 5.78, "N": 29.37, "O": 29.37, "Si": 29.29, "Sr": 6.19}, "method": "One cell of this glass, which learned potentials quenched from the melt and DFT then relaxed. One cell's values scatter about the glass's. Springs kept the hot anions from pairing. So fast a quench leaves more disorder than a real glass has, and the composition may really crystallise or unmix. VASP then calculated the cells in r²SCAN+rVV10 at one k-point, without spin. A cell counts as relaxed if no force is over 0.15 eV/Å. A learned potential proposes how the ions follow a strain or a field, and directions in which it slides are pinned. That can leave one cell's modulus a fifth too high. The moduli are Voigt's averages, an upper bound. Neighbours are counted within 1.32 times the cation's usual distance to its three nearest anions, and their means are over the cations. The mean bond length averages each kind of bond's median. The formation energy is from the elements' crystals and molecules, whose runs had their own cutoff and k-meshes, with no correction. The electrons' responses are plain r²SCAN's. The spectrum is of independent electrons on a finer mesh, with the empty bands raised by HSE06's shift. Tauc's line is fitted where α is 30,000 to 200,000 per cm, and no gap is given where it ends well below the cells' lowest transitions. The index is at 633 nm, from ε∞ in a finite field, with that spectrum's dispersion.", "check_against_measurements": {"summary": "Against measurements on dense films and bulk glasses of oxides and oxynitrides, this method's mean error, and its root-mean-square error in a change, were: density 1% low and 5% (45 cases); Young's modulus 18% low and 21% (29 cases); index 1% high and 3% (34 cases); dielectric constant κ 3% low and 37% (76 cases); Tauc gap 13% low and 23% (31 cases, and 1 with no value). Over amorphous materials of all sorts, they were 1% high and 2% for 50 bond lengths, and 1% high and 13% for 53 coordination numbers. No formation energy or thermal conductivity was compared.", "properties": {"density": {"bar": "met", "least_change_taken_as_resolved": "12%"}, "Young's modulus": {"bar": "missed, with an error in a change of 21% (23% among films), against a bar of 11% and 64% for predicting no change", "least_change_taken_as_resolved": "26%"}, "refractive index": {"bar": "missed, with an error in a change of 4.1% among films, against a bar of 3.5% and 19% for predicting no change", "least_change_taken_as_resolved": "7%"}, "dielectric constant κ": {"bar": "missed, with an error in a change of 37% (45% among films), against a bar of 15% and 90% for predicting no change", "least_change_taken_as_resolved": "45%"}, "Tauc gap": {"bar": "missed, with an error in a change of 23%, against a bar of 9% and 39% for predicting no change", "least_change_taken_as_resolved": "26%"}, "mean bond length": {"bar": "missed, with an error in a change of 2.7% among films, against a bar of 2% and 22% for predicting no change", "least_change_taken_as_resolved": "4%"}, "mean coordination number": {"bar": "missed, with an error in a change of 13% (15% among films), against a bar of 10% and 69% for predicting no change", "least_change_taken_as_resolved": "17%"}}}, "atoms_in_the_cell": {"Al": 6, "N": 30, "O": 30, "Si": 30, "Sr": 6}, "density_g_per_cm3": 3.215, "youngs_modulus_gpa": 142.57, "mean_coordination": 4.476, "mean_bond_length_angstrom": 1.924, "formation_energy_ev_per_atom": -2.046, "static_dielectric_constant": 8.4, "refractive_index": 1.833, "tauc_gap_ev": 4.589, "bulk_modulus_gpa": 94.458, "shear_modulus_gpa": 57.099, "electronic_dielectric_constant": 3.279, "hse06_gap_between_levels_at_gamma_ev": 3.942, "failures": [], "structure_from_the_learned_potential": {"cubic_cell_side_angstrom": 10.817, "positions_angstrom": {"Al": [[1.365, 5.02, 2.222], [9.838, 2.505, 8.22], [2.265, 2.761, 4.289], [6.746, 2.761, 7.852], [10.67, 6.394, 4.638], [10.444, 2.179, 5.203]], "N": [[8.614, 6.712, 1.709], [7.245, 2.558, 0.934], [6.93, 1.14, 6.816], [10.279, 4.315, 7.366], [8.735, 10.346, 5.054], [9.981, 1.317, 6.832], [5.94, 2.937, 9.516], [1.528, 10.689, 1.735], [8.568, 0.567, 0.207], [6.268, 0.175, 9.487], [1.387, 5.981, 5.741], [8.646, 1.396, 3.039], [5.534, 9.385, 7.166], [4.797, 3.417, 1.363], [6.393, 7.792, 3.624], [3.097, 5.996, 1.716], [6.257, 6.757, 7.984], [5.493, 5.097, 2.958], [10.029, 8.022, 3.96], [8.94, 3.203, 5.12], [10.687, 5.306, 3.145], [3.778, 6.758, 4.308], [10.529, 8.541, 0.971], [3.501, 7.15, 7.413], [8.051, 4.167, 2.686], [6.148, 9.871, 1.155], [1.315, 4.587, 0.432], [7.489, 4.348, 7.192], [8.506, 9.545, 2.378], [4.11, 8.949, 2.467]], "O": [[1.018, 6.015, 8.445], [9.188, 5.935, 5.559], [8.196, 10.023, 7.665], [4.176, 1.936, 7.437], [2.364, 3.898, 7.49], [0.592, 10.359, 4.279], [2.236, 8.511, 5.567], [1.462, 8.644, 8.27], [9.822, 4.76, 9.968], [0.587, 1.943, 3.649], [10.687, 9.154, 6.405], [5.014, 8.442, 9.63], [6.389, 2.646, 3.6], [9.297, 6.852, 8.568], [4.9, 4.438, 7.213], [0.272, 2.577, 9.464], [8.248, 2.247, 8.958], [3.662, 3.179, 5.239], [2.827, 1.091, 3.781], [1.701, 7.969, 2.66], [6.324, 10.483, 3.643], [10.067, 2.832, 1.043], [0.998, 3.289, 5.515], [7.674, 8.83, 10.415], [2.593, 3.933, 2.995], [3.518, 1.952, 10.474], [3.819, 4.671, 10.084], [2.581, 6.997, 10.095], [6.161, 5.931, 5.459], [2.137, 10.782, 6.794]], "Si": [[6.366, 3.631, 2.189], [7.897, 9.985, 0.866], [2.827, 6.991, 5.732], [1.023, 9.125, 1.73], [8.54, 0.447, 6.56], [5.072, 7.949, 7.98], [5.763, 9.067, 2.74], [7.117, 1.76, 10.189], [3.798, 3.346, 6.822], [8.752, 1.85, 1.35], [1.357, 0.535, 3.249], [1.123, 4.524, 6.611], [6.17, 5.417, 7.009], [7.982, 10.692, 3.538], [2.695, 5.553, 0.043], [0.031, 3.639, 10.684], [2.192, 7.183, 8.534], [10.216, 9.441, 4.849], [10.252, 5.601, 8.608], [8.014, 2.854, 3.786], [1.488, 9.362, 6.73], [6.542, 10.574, 7.834], [5.53, 6.424, 4.035], [8.865, 4.486, 6.223], [4.022, 4.607, 2.337], [6.044, 9.493, 10.306], [9.139, 5.381, 2.482], [9.439, 8.084, 2.262], [3.284, 7.557, 2.796], [4.543, 3.194, 10.457]], "Sr": [[2.241, 1.351, 8.691], [9.865, 9.104, 9.287], [7.616, 7.963, 5.909], [4.478, 0.362, 5.56], [4.074, 0.654, 1.604], [7.476, 6.119, 10.175]]}}, "structure_relaxed_by_dft": {"cubic_cell_side_angstrom": 10.787, "positions_angstrom": {"Al": [[1.384, 4.983, 2.216], [9.825, 2.494, 8.187], [2.29, 2.732, 4.295], [6.683, 2.826, 7.814], [10.642, 6.399, 4.592], [10.443, 2.165, 5.191]], "N": [[8.588, 6.695, 1.671], [7.227, 2.531, 0.935], [6.858, 1.165, 6.799], [10.3, 4.321, 7.326], [8.668, 10.309, 5.036], [9.929, 1.303, 6.796], [5.922, 2.904, 9.501], [1.544, 10.688, 1.665], [8.55, 0.55, 0.181], [6.224, 0.169, 9.465], [1.36, 6.013, 5.698], [8.646, 1.388, 3.023], [5.489, 9.347, 7.155], [4.814, 3.452, 1.349], [6.385, 7.796, 3.67], [3.101, 5.988, 1.706], [6.164, 6.688, 8.013], [5.504, 5.105, 2.973], [9.992, 8.006, 3.912], [8.943, 3.209, 5.099], [10.667, 5.284, 3.118], [3.758, 6.756, 4.291], [10.484, 8.548, 0.931], [3.465, 7.122, 7.387], [8.05, 4.155, 2.656], [6.129, 9.81, 1.144], [1.341, 4.553, 0.426], [7.558, 4.391, 7.224], [8.461, 9.516, 2.36], [4.1, 8.937, 2.477]], "O": [[0.973, 6.087, 8.433], [9.172, 5.938, 5.517], [8.131, 10.002, 7.63], [3.941, 1.827, 7.572], [2.447, 4.087, 7.449], [0.559, 10.34, 4.209], [2.263, 8.55, 5.553], [1.487, 8.703, 8.253], [9.82, 4.721, 9.918], [0.61, 1.964, 3.626], [10.633, 9.097, 6.356], [4.938, 8.426, 9.61], [6.392, 2.65, 3.6], [9.214, 6.827, 8.528], [5.107, 4.109, 7.196], [0.324, 2.528, 9.406], [8.23, 2.251, 8.923], [3.678, 3.035, 5.299], [2.825, 1.065, 3.75], [1.69, 7.966, 2.614], [6.277, 10.494, 3.606], [10.06, 2.804, 1.012], [1.04, 3.271, 5.527], [7.635, 8.786, 10.351], [2.628, 3.935, 3.031], [3.491, 1.961, 10.517], [3.828, 4.674, 10.034], [2.572, 7.002, 10.074], [6.097, 5.91, 5.49], [2.011, 0.054, 6.734]], "Si": [[6.373, 3.626, 2.176], [7.875, 9.936, 0.837], [2.803, 7.001, 5.708], [1.025, 9.122, 1.675], [8.471, 0.468, 6.529], [5.021, 7.914, 7.968], [5.754, 9.046, 2.749], [7.105, 1.744, 10.149], [3.756, 3.241, 6.891], [8.745, 1.827, 1.329], [1.351, 0.544, 3.19], [1.154, 4.551, 6.568], [6.172, 5.362, 7.019], [7.941, 10.668, 3.515], [2.697, 5.542, 0.031], [0.073, 3.602, 10.626], [2.176, 7.202, 8.516], [10.155, 9.422, 4.8], [10.205, 5.595, 8.567], [8.024, 2.85, 3.766], [1.447, 9.383, 6.682], [6.481, 10.561, 7.81], [5.513, 6.422, 4.049], [8.878, 4.495, 6.199], [4.039, 4.62, 2.343], [6.003, 9.455, 10.272], [9.127, 5.372, 2.45], [9.411, 8.07, 2.227], [3.27, 7.544, 2.772], [4.531, 3.189, 10.423]], "Sr": [[2.216, 0.971, 8.932], [9.807, 9.081, 9.218], [7.617, 7.929, 5.952], [4.366, 0.342, 5.59], [4.179, 0.721, 1.68], [7.443, 6.06, 10.148]]}}, "run_times": ["melt and quench on the learned potential PET-MAD-S 1.6 (with VASP's single points, to correct its pressure), 6 runs (99 to 102 atoms): 3,328 to 5,083 s each on 4 vCPUs (Intel Xeon).", "r²SCAN+rVV10 relaxation in VASP, 6 runs (99 to 102 atoms): 243 to 616 s each on 16 vCPUs (AMD EPYC, Intel Xeon).", "r²SCAN response to a field in VASP, 4 runs (99 to 102 atoms): 906 to 1,825 s each on 16 vCPUs (AMD EPYC, Intel Xeon).", "r²SCAN+rVV10 force constants in VASP, 4 runs (99 to 102 atoms): 517 to 710 s each on 16 vCPUs (AMD EPYC).", "r²SCAN+rVV10 elastic constants in VASP, 6 runs (99 to 102 atoms): 659 to 968 s each on 16 vCPUs (AMD EPYC, Intel Xeon).", "HSE06 levels in VASP, 4 runs (99 to 102 atoms): 120 to 142 s each on 16 vCPUs (AMD EPYC, Intel Xeon).", "r²SCAN optical spectrum in VASP, 4 runs (99 to 102 atoms): 522 to 853 s each on 16 vCPUs (AMD EPYC)."]}